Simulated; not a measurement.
{"formula": "Ba5(BO3)3F", "space_group": "Pnma", "property": "relaxed structure and ground state", "method": {"name": "rVV10", "program": "VASP 6.6.1", "in_general": "The crystal is relaxed with density functional theory in VASP, a plane-wave PAW code, using rVV10, a nonlocal van der Waals functional, with spin. DFT starts from a learned potential's guess (PET-MAD or PET-OMat) where that lies near the starting structure, and from the starting structure too where the guess goes far. A few collinear magnetic orders are tried wherever a moment survives, and the relaxation keeps the starting symmetry unless such an order lowers it. All this is at 0 K, for perfectly ordered crystals, without zero-point energy, spin–orbit coupling or a Hubbard U. VASP gives the energies, forces and stresses, and our own optimiser moves the atoms and the cell, with the stress corrected for the finite cutoff."}, "structure": {"cell": {"a": 7.624, "b": 14.932, "c": 10.364}, "sites": [["Ba", "4c", 0.2132, 0.25, 0.0208], ["Ba", "8d", 0.0265, 0.6098, 0.2521], ["Ba", "8d", 0.2436, 0.12, 0.3732], ["B", "4c", 0.2202, 0.25, 0.6139], ["B", "8d", 0.1995, 0.0403, 0.0596], ["O", "4c", 0.0646, 0.25, 0.5443], ["O", "4c", 0.2183, 0.25, 0.7489], ["O", "4c", 0.38, 0.25, 0.5497], ["O", "8d", 0.0911, 0.0887, 0.1428], ["O", "8d", 0.2185, 0.0373, 0.6039], ["O", "8d", 0.2258, 0.0686, 0.9325], ["F", "4c", 0.3996, 0.25, 0.2352]], "relaxed_in": "rVV10", "starting_structure": "a measured one from the Crystallography Open Database", "before_relaxation": {"space_group": "Pnma", "cell": {"a": 7.608, "b": 14.83, "c": 10.287}, "sites": [["Ba", "4c", 0.2123, 0.25, 0.0207], ["Ba", "8d", 0.0262, 0.6101, 0.2517], ["Ba", "8d", 0.2441, 0.1195, 0.3737], ["B", "4c", 0.2194, 0.25, 0.6147], ["B", "8d", 0.1996, 0.0407, 0.0597], ["O", "4c", 0.0654, 0.25, 0.5461], ["O", "4c", 0.2187, 0.25, 0.7494], ["O", "4c", 0.3794, 0.25, 0.5507], ["O", "8d", 0.0919, 0.0884, 0.1428], ["O", "8d", 0.2193, 0.0373, 0.6052], ["O", "8d", 0.2265, 0.0685, 0.9336], ["F", "4c", 0.3984, 0.25, 0.2351]]}}, "values": {"volume_Å3_per_atom": 16.39, "density_g_per_cm3": 4.97, "formation_energy_eV_per_atom": -3.081, "band_gap_eV": 3.78, "least_direct_gap_eV": 3.78, "magnetic_order": "none"}, "measured": ["Measured at an unlisted temperature: a = 7.608 Å, b = 14.830 Å and c = 10.287 Å (Rashchenko et al., Journal of Applied Crystallography, 2013; COD 2300387). The relaxed volume is 1.6% larger. In the measured cell, the relaxed fractional coordinates put every atom within 0.02 Å of its measured place."], "notes_on_the_results": {"notes": ["Relaxed Ba₅(BO₃)₃F: space group Pnma, 72 atoms in the primitive cell, 16.39 Å³ per atom, 4.97 g/cm³", "Neighbours: Ba1 has 1 F at 2.64 Å and 7 O at 2.64 to 2.87 Å [1 more F at 3.48 Å]. Ba2 has 9 O at 2.62 to 3.21 Å. Ba3 has 2 F at 2.69 and 3.45 Å and 6 O at 2.70 to 2.96 Å [1 more O at 3.66 Å]. B1 and B2 have 3 O at 1.39 to 1.40 Å. O1, O2 and O3 have 1 B at 1.39 to 1.40 Å and 5 Ba at 2.64 to 3.05 Å. O4 and O6 have 1 B at 1.40 Å and 4 Ba at 2.70 to 3.21 Å. O5 has 1 B at 1.39 Å and 3 Ba (1 at 2.62 and 2 at 2.70 Å). F has 6 Ba (3 at 2.64 to 2.69 and 3 at 3.45 to 3.48 Å). The shortest Ba–B distance is 3.11 Å and Ba–Ba 3.81 Å.", "Formation energy: −3.081 eV per atom, from bcc Ba (space group Im-3m), α-rhombohedral B (space group R-3m), O₂ molecules and F₂ molecules.", "Magnetism: no moments survive from a start with parallel spins.", "Band gap (rVV10): 3.78 eV, direct, at Γ."]}, "run_times": {"this_calculation": ["The learned potential PET-MAD, first guess at the structure, which DFT may not use (72 atoms): 19 s on 4 vCPUs (AMD EPYC).", "VASP, rVV10 single point, 2 runs (72 atoms): 7.6 min (4 k-points, spin-polarised, light settings) and 24 min (16 k-points) on 32 vCPUs.", "The learned potential PET-OMat, finite-difference Hessian to precondition DFT's relaxation (72 atoms): 18 s on 4 vCPUs (AMD EPYC).", "VASP, rVV10 relaxation (72 atoms, 4 k-points, 4 steps): 24 min on 32 vCPUs (AMD EPYC).", "VASP, rVV10 single point with band energies (72 atoms, 12 k-points, bands at 32 k-points): 39 min on 32 vCPUs (Intel Xeon).", "Together these used 50 vCPU-hours."]}}